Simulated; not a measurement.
{"formula": "NiFeSe2", "space_group": "P-4m2", "property": "relaxed structure and formation energy", "method": {"name": "r²SCAN+rVV10", "program": "dft", "known_error": "On layered crystals in our tests, it missed measured formation enthalpies by 0.08 eV per atom and volumes by 1.9% on average. Its competing phases and elements may have used any of our builds. Put on one zero, their energies agreed within 0.13 meV per atom in nine of ten, but about one magnetic run in fifty ended in another state."}, "notes": ["A learned potential took the relaxation's first steps, and DFT finished it. No distortion of lower symmetry was looked for, except any that an order of spins or orbitals brings, so the crystal may be unstable against one.", "The hull is built from a list of measured and predicted phases of these elements, in the same method. Most of those were relaxed by a learned potential and then loosely by DFT, which in a few left the potential's cell as it was.", "In our tests the cohesive energies of 22 transition metals missed by 0.4 eV per atom on average, and a compound carries its elements' errors in proportion.", "The states at the Fermi level are averaged over about 0.1 eV.", "The formation energy is relative to ferromagnetic fcc Ni, ferromagnetic bcc Fe and trigonal Se.", "Our list of phases has no other structure of this formula, so none was compared.", "Without a U, r²SCAN+rVV10 can turn an insulating sulfide or selenide with moments into a metal, as r²SCAN did GaV₄S₈ in our tests, though most such metals had no gap in HSE06 either.", "r²SCAN+rVV10 can give a metal moments that are too large, or that the real one lacks, and can choose the wrong order."], "values": {"formation_energy_eV_per_atom": -0.34, "energy_above_hull_meV_per_atom": 31, "cohesive_energy_eV_per_atom": 4.15, "band_gap_eV": 0.0, "states_at_fermi_level_per_eV_per_atom": 0.7, "unenhanced_sommerfeld_coefficient_mJ_per_K2_per_mol_of_atoms": 1.66, "density_g_per_cm3": 5.88, "volume_Å3_per_atom": 19.22, "magnetic_order": "antiferromagnetic", "kind_of_order_is_decided_in_this_method": true, "net_moment_μB_per_formula_unit": 0.0, "dimensions_of_bonding": 2, "is_polar": false, "nearest_neighbours_Å": {"Fe–Se": 2.38, "Ni–Se": 2.38}, "neighbours": {"Ni": "4 Se at 2.38 Å and 4 Fe at 2.64 Å [NiSe₄ tetrahedron, angles 103 to 113°]", "Fe": "4 Se at 2.38 Å and 4 Ni at 2.64 Å [FeSe₄ tetrahedron, angles 103 to 113°]", "Se": "2 Ni at 2.38 Å and 2 Fe at 2.38 Å"}, "shortest_distances_of_other_pairs_Å": {"Ni–Ni": 3.73, "Fe–Fe": 3.73}, "lowest_mixture_of_other_formulas": [{"formula": "FeSe", "space_group": "P4/nmm", "share_of_atoms": 0.5, "formation_energy_eV_per_atom": -0.382, "structure_is_from": "the Materials Project"}, {"formula": "NiSe", "space_group": "P6_3/mmc", "share_of_atoms": 0.5, "formation_energy_eV_per_atom": -0.36, "structure_is_from": "the Materials Project"}], "energy_above_that_mixture_meV_per_atom": 31}, "structure": {"cell": {"a": 3.73, "c": 5.526}, "sites": [["Ni", "1a", 0, 0, 0], ["Fe", "1b", 0.5, 0.5, 0], ["Se", "2g", 0, 0.5, 0.2671]], "relaxed_in": "r²SCAN+rVV10", "before_relaxation": {"source": "a calculated one from the Alexandria database", "space_group": "Pm", "cell": {"a": 3.701, "b": 3.704, "c": 5.715, "beta": 91.72}, "sites": [["Ni", "1a", 0, 0, 0], ["Fe", "1b", 0.4996, 0.5, 0.0004], ["Se", "1a", 0.5126, 0, 0.254], ["Se", "1b", 0.9876, 0.5, 0.7464]]}}, "notes_on_the_results": {"notes": ["The crystal's relaxation began in space group Pm with 4 atoms in the primitive cell, and ended within 0.03 Å of the higher symmetry of space group P-4m2.", "Through its 4 Se, Ni shares edges with 4 Fe, and corners with 4 Ni (Ni–Se–Ni 103°). Through its 4 Se, Fe shares edges with 4 Ni, and corners with 4 Fe (Fe–Se–Fe 103°).", "The strongest bonds, judged by their lengths, form layers, and the shortest contact between those is Se–Se at 3.69 Å.", "In its magnetic order, a distortion shifts atoms by up to 0.02 Å, which is averaged out in the structure that is given. Before that averaging, half of Fe has 4 Se at 2.40 Å and half has 4 Se at 2.36 Å."]}, "run_times": {"relaxation_and_ground_state": ["The learned potential PET-OMat, first guess at the structure, which DFT may not use (4 atoms): 12 s on 4 vCPUs (AMD EPYC).", "r²SCAN+rVV10 single point, 5 runs (4 atoms): from 10 s (576 k-points, light settings) to 16 s (648 k-points, spin-polarised, light settings) on 4 vCPUs (AMD EPYC), summing to 68 s.", "r²SCAN+rVV10 single point, 12 runs (spin-polarised, light settings): from 10 s to 25 s (both of those: 16 atoms, 144 k-points) on 16 vCPUs (AMD EPYC), summing to 2.9 min.", "r²SCAN+rVV10 relaxation, 12 runs: from 20 s (4 atoms, 490 k-points, 10 steps) to 3.6 min (8 atoms, 1,728 k-points, spin-polarised, 6 steps) on 16 vCPUs (AMD EPYC), summing to 13 min.", "r²SCAN+rVV10 single point with band energies (16 atoms, 864 k-points, bands at 211 k-points, spin-polarised): 2.8 min on 16 vCPUs (AMD EPYC).", "Together these used 5.1 vCPU-hours."]}}